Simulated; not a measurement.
{"formula": "C17H13CuN3O6", "space_group": "C2", "property": "band gap and magnetic moments under pressure", "method": {"name": "r²SCAN+rVV10, from cells of slightly less and more volume with the shape and atoms relaxed, at 0 K", "program": "dft", "known_error": "In our tests of r²SCAN on nine mostly stiff crystals without moments, the gap's dE/d ln V was on average 1.0 eV from the measured one and its dE/dP 7 meV per GPa, though a soft crystal's error per GPa can be many times that, and those tests say nothing of a magnet's slopes."}, "notes": ["Its molecules, chains or layers are only weakly bound to one another, so the modulus, and any slope per GPa, is rough.", "The remaining notes are on the crystal's structure and ground state.", "r²SCAN binds monovalent Cu in oxides too weakly against divalent Cu and the metal, by about 0.1 eV for each Cu atom in our test against measurement. So it makes Cu₂O unstable against CuO and Cu, though the real one is stable.", "Without a U, the gap in r²SCAN+rVV10 of a compound with moments on an open d shell can be several times too narrow.", "r²SCAN+rVV10 can choose the wrong magnetic order, or give one to a crystal that really has none."], "caution": "Some of these results are doubtful; see the notes after them.", "values": {"gap_slope_with_pressure_meV_per_GPa": -10.6, "gap_slope_with_log_volume_eV": 0.17, "least_direct_gap_slope_with_log_volume_eV": 0.16, "log_moment_slope_with_log_volume": null, "hydrostatic_bulk_modulus_GPa": 16.2}, "structure": {"cell": {"a": 9.994, "b": 11.02, "c": 13.991, "beta": 102.05}, "sites": [["N", "2a", 0, 0, 0], ["N", "2a", 0, 0.361, 0], ["N", "2b", 0, 0.2621, 0.5], ["N", "2b", 0, 0.6239, 0.5], ["N", "4c", 0.0776, 0.0389, 0.8192], ["H", "4c", 0.0451, 0.3694, 0.8626], ["H", "4c", 0.0509, 0.5938, 0.8576], ["H", "4c", 0.1222, 0.3933, 0.3227], ["H", "4c", 0.0217, 0.5008, 0.3215], ["H", "4c", 0.1238, 0.7514, 0.7567], ["H", "4c", 0.1223, 0.7766, 0.3269], ["H", "4c", 0.134, 0.2521, 0.6334], ["H", "4c", 0.1511, 0.0286, 0.6343], ["H", "4c", 0.2008, 0.9925, 0.0737], ["H", "4c", 0.2107, 0.6331, 0.5387], ["H", "4c", 0.2085, 0.7652, 0.0796], ["H", "4c", 0.2191, 0.8574, 0.5449], ["H", "4c", 0.2471, 0.927, 0.8483], ["Cu", "2a", 0, 0.1798, 0], ["Cu", "2b", 0, 0.4438, 0.5], ["C", "2a", 0, 0.6134, 0], ["C", "2a", 0, 0.7479, 0], ["C", "2b", 0, 0.0089, 0.5], ["C", "2b", 0, 0.8758, 0.5], ["C", "4c", 0.0254, 0.4229, 0.9233], ["C", "4c", 0.027, 0.5486, 0.9207], ["C", "4c", 0.07, 0.8358, 0.7609], ["C", "4c", 0.0565, 0.0537, 0.2235], ["C", "4c", 0.0661, 0.8503, 0.2856], ["C", "4c", 0.0761, 0.1993, 0.574], ["C", "4c", 0.0825, 0.0741, 0.5752], ["C", "4c", 0.1127, 0.9381, 0.0415], ["C", "4c", 0.1178, 0.686, 0.5229], ["C", "4c", 0.1165, 0.8125, 0.044], ["C", "4c", 0.1219, 0.8112, 0.5261], ["C", "4c", 0.1407, 0.931, 0.8117], ["C", "4c", 0.1173, 0.1755, 0.208], ["C", "4c", 0.1296, 0.961, 0.2781], ["C", "4c", 0.2214, 0.4806, 0.6771], ["O", "4c", 0.1105, 0.4691, 0.356], ["O", "4c", 0.1433, 0.1274, 0.8701], ["O", "4c", 0.1386, 0.1984, 0.1231], ["O", "4c", 0.1494, 0.5339, 0.7265], ["O", "4c", 0.1452, 0.2429, 0.2799], ["O", "4c", 0.1831, 0.4379, 0.5912]], "relaxed_in": "r²SCAN+rVV10", "starting_structure": "a measured one from the Crystallography Open Database"}, "ground_state": {"method": "r²SCAN+rVV10", "program": "dft", "energy_above_hull_meV_per_atom": 274, "band_gap_eV": 1.54, "magnetic_order": "ferromagnetic", "kind_of_order_is_decided_in_this_method": false}, "notes_on_the_results": {"notes": ["With 2% less and more volume (steps of 0.02 in ln V), and the shape and atoms relaxed, in the same magnetic order, the pressure changes by +0.36 and −0.29 GPa, which is a bulk modulus of 16.2 GPa. Each 1% of volume changes a by 0.69%, b by 0.04% and c by 0.41%, and the angles too.", "The r²SCAN+rVV10 gap changes by −4 meV when squeezed and by +3 meV when stretched, so dE/d ln V is 0.17 eV and dE/dP is −10.6 meV per GPa.", "The gap stays direct, so the least direct gap has nearly the same slope.", "The moments are too weak for a slope, at 0.030 μB per atom. From the squeezed cell to the stretched one, the integral of the spin density's size is 0.030, 0.030 and 0.030 μB per atom.", "A slope of under 1 eV in the volume is within the method's error, so even its sign is unsure.", "The remaining notes are on the crystal's structure and ground state.", "Its volume ends 6% smaller than in the measured structure from which it began. The calculation leaves out thermal and zero-point expansion.", "The magnetic order is undecided, since the lowest states are too close to rank with confidence. The spins lie 7.4 Å or more apart and hardly couple, so they would be paramagnetic at all but the lowest temperatures."]}, "run_times": {"this_property": ["r²SCAN+rVV10 relaxation in a fixed cell, 9 runs (80 atoms, 50 k-points, spin-polarised): from 1.8 min (1 step) to 8.0 min (10 steps) on 16 vCPUs (Intel Xeon), summing to 48 min.", "r²SCAN+rVV10 single point with band energies, 3 runs (80 atoms, 50 k-points, spin-polarised): from 98 s to 3.0 min (both of those: bands at 41 k-points) on 16 vCPUs (Intel Xeon), summing to 7.4 min.", "Together these used 15 vCPU-hours."]}}